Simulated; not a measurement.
{"series": "Permittivity and gap: perovskite AZrO₃ with 2 Sc for Zr and 1 O vacancy in 8 formula units, in the lowest arrangement found, stress-free", "what_changes": "A", "about": "These values are gathered from the members' own records, and the series may have further members that aren't given here. A pair of members is compared in the methods that have both. The methods disagree on it if two put it in opposite orders, each by more than any stated margin, and it's otherwise too close to tell if one is within that margin. Signs are counted likewise. A percentage is null where the mean size is within the margin. Agreement between methods doesn't show that they're right.", "quantities": [{"quantity": "1000 over the mean static permittivity", "methods_and_checks": ["DFT in VASP at 0 K, in small ordered cells, from structures that the learned potential PET-MAD proposed. Each functional has its own relaxations. A ferroelectric cell's permittivity is that of one frozen domain. So a dopant or strain that makes it more polar can lower it here, and yet raise it at room temperature, by bringing the Curie point nearer. No such permittivity has a check against measurements. Of the checks against measurements that bear on such cells, r²SCAN+rVV10 passed 2 and missed 1, as the members' records say. It missed the check of changes with doping and alloying. A doped cell is one arrangement in one shape of cell, either of which can decide the sign of a change."], "members": [{"member": "Ba", "note": "As the cell repeats, its added Sc atoms form endless rows of sites under 4 Å apart. By formal charges, its ions' shifts give a polarisation in µC/cm² of 0 in r²SCAN+rVV10, 0.9 in PBEsol and 1 in the LDA. Its own record lists a doubt.", "r²SCAN+rVV10": 24.3, "PBEsol": 21.6, "LDA": 24.0}, {"member": "Sr", "note": "As the cell repeats, its added Sc atoms form endless rows of sites under 4 Å apart. By formal charges, its ions' shifts give a polarisation in µC/cm² of 2.1 in r²SCAN+rVV10, 2.3 in PBEsol and 2.4 in the LDA. Its own record lists a doubt.", "r²SCAN+rVV10": 34.1, "PBEsol": 31.7, "LDA": 35.6}], "agreement": {"margin": 0.5, "all methods": {"on_each_member's_sign": {"agree": 2, "disagree": 0}, "on_each_pair's_order": {"agree": 1, "disagree": 0}}, "PBEsol against r²SCAN+rVV10": {"on_each_member's_sign": {"agree": 2, "disagree": 0}, "on_each_pair's_order": {"agree": 1, "disagree": 0}, "mean_difference": -2.55, "mean_absolute_difference_as_percent_of_the_mean_size": 8.7, "mean_absolute_difference_in_changes_between_members_as_percent_of_their_mean_size": 3.1}, "LDA against r²SCAN+rVV10": {"on_each_member's_sign": {"agree": 2, "disagree": 0}, "on_each_pair's_order": {"agree": 1, "disagree": 0}, "mean_difference": 0.6, "mean_absolute_difference_as_percent_of_the_mean_size": 3.1, "mean_absolute_difference_in_changes_between_members_as_percent_of_their_mean_size": 18.4}}}, {"quantity": "the permittivity between fields of ±1 MV/cm along the most polarisable axis", "methods_and_checks": ["DFT in VASP at 0 K, in small ordered cells, from structures that the learned potential PET-MAD proposed. Each functional has its own relaxations. For such cells it has no check against measurements. A doped cell is one arrangement in one shape of cell, either of which can decide the sign of a change."], "members": [{"member": "Ba", "note": "As the cell repeats, its added Sc atoms form endless rows of sites under 4 Å apart. Its own record lists a doubt.", "r²SCAN+rVV10": 42.8, "PBEsol": 51.7, "LDA": 45.7}, {"member": "Sr", "note": "As the cell repeats, its added Sc atoms form endless rows of sites under 4 Å apart. Its own record lists a doubt.", "r²SCAN+rVV10": 31.7, "PBEsol": 34.8, "LDA": 30.7}], "agreement": {"margin": 1.3, "all methods": {"on_each_member's_sign": {"agree": 2, "disagree": 0}, "on_each_pair's_order": {"agree": 1, "disagree": 0}}, "PBEsol against r²SCAN+rVV10": {"on_each_member's_sign": {"agree": 2, "disagree": 0}, "on_each_pair's_order": {"agree": 1, "disagree": 0}, "mean_difference": 6.0, "mean_absolute_difference_as_percent_of_the_mean_size": 16.1, "mean_absolute_difference_in_changes_between_members_as_percent_of_their_mean_size": 52.3}, "LDA against r²SCAN+rVV10": {"on_each_member's_sign": {"agree": 2, "disagree": 0}, "on_each_pair's_order": {"agree": 1, "disagree": 0}, "mean_difference": 0.95, "mean_absolute_difference_as_percent_of_the_mean_size": 5.2, "mean_absolute_difference_in_changes_between_members_as_percent_of_their_mean_size": 35.1}}}, {"quantity": "the gap, in eV", "methods_and_checks": ["DFT in VASP at 0 K, in small ordered cells, from structures that the learned potential PET-MAD proposed. Each functional has its own relaxations, but for the hybrids and any G₀W₀, which are on the r²SCAN+rVV10 structures. Of the checks against measurements that bear on such cells, HSE06 passed 1 and missed none, as the members' records say. A doped cell is one arrangement in one shape of cell, either of which can decide the sign of a change."], "members": [{"member": "Ba", "note": "As the cell repeats, its added Sc atoms form endless rows of sites under 4 Å apart. Its own record lists a doubt.", "r²SCAN+rVV10": 3.15, "PBEsol": 2.92, "LDA": 2.93, "HSE06": 4.27, "dielectric-dependent hybrid": 4.63}, {"member": "Sr", "note": "As the cell repeats, its added Sc atoms form endless rows of sites under 4 Å apart. Its own record lists a doubt.", "r²SCAN+rVV10": 3.45, "PBEsol": 3.16, "LDA": 3.17, "HSE06": 4.58, "dielectric-dependent hybrid": 5.06}], "agreement": {"margin": 0.02, "all methods": {"on_each_member's_sign": {"agree": 2, "disagree": 0}, "on_each_pair's_order": {"agree": 1, "disagree": 0}}, "PBEsol against r²SCAN+rVV10": {"on_each_member's_sign": {"agree": 2, "disagree": 0}, "on_each_pair's_order": {"agree": 1, "disagree": 0}, "mean_difference": -0.26, "mean_absolute_difference_as_percent_of_the_mean_size": 7.9, "mean_absolute_difference_in_changes_between_members_as_percent_of_their_mean_size": 20.0}, "LDA against r²SCAN+rVV10": {"on_each_member's_sign": {"agree": 2, "disagree": 0}, "on_each_pair's_order": {"agree": 1, "disagree": 0}, "mean_difference": -0.25, "mean_absolute_difference_as_percent_of_the_mean_size": 7.6, "mean_absolute_difference_in_changes_between_members_as_percent_of_their_mean_size": 20.0}, "HSE06 against r²SCAN+rVV10": {"on_each_member's_sign": {"agree": 2, "disagree": 0}, "on_each_pair's_order": {"agree": 1, "disagree": 0}, "mean_difference": 1.12, "mean_absolute_difference_as_percent_of_the_mean_size": 34.1, "mean_absolute_difference_in_changes_between_members_as_percent_of_their_mean_size": 3.3}, "dielectric-dependent hybrid against r²SCAN+rVV10": {"on_each_member's_sign": {"agree": 2, "disagree": 0}, "on_each_pair's_order": {"agree": 1, "disagree": 0}, "mean_difference": 1.54, "mean_absolute_difference_as_percent_of_the_mean_size": 46.8, "mean_absolute_difference_in_changes_between_members_as_percent_of_their_mean_size": 43.3}}}]}